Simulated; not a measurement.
{"formula": "DyBr3", "space_group": "C2/m", "property": "band gap", "method": {"name": "HSE06, without phonons or spin–orbit coupling", "program": "our DFT code"}, "notes": ["Real 4f levels can lie within the gap, and absorb light below it.", "Coordinates of k are in the reciprocal axes of the conventional cell.", "The remaining notes are on the crystal's structure and ground state.", "Dy is calculated as trivalent, with its 4f electrons held in the core, so their moment and levels are left out. Its PAW file is pslibrary's, regenerated with an added f projector that was set by agreement with VASP."], "values": {"band_gap_eV": 4.83, "gap_type": "indirect", "valence_top_at": "Γ", "conduction_bottom_at": "zone-boundary point k = (0, 1, 0)", "least_direct_gap_eV": 4.89, "least_direct_gap_at": "zone-boundary point k = (0, 1, 0)"}, "structure": {"cell": {"a": 7.062, "b": 12.202, "c": 6.776, "beta": 110.25}, "sites": [["Dy", "4g", 0, 0.1664, 0], ["Br", "4i", 0.2305, 0, 0.2536], ["Br", "8j", 0.2437, 0.1741, 0.7525]], "relaxed_in": "r²SCAN+rVV10", "starting_structure": "a calculated one from the Alexandria database"}, "ground_state": {"method": "r²SCAN+rVV10", "program": "our DFT code", "energy_above_hull_meV_per_atom": 0, "band_gap_eV": 4.13, "magnetic_order_without_4f_moments": "none"}, "notes_on_the_results": {"on_the_method": {"known_error": "In our tests on ten ionic halides to which it gave 4 to 6 eV, HSE06 was 1.1 to 2.6 eV narrower than the measured band gap."}}, "run_times": {"this_property": ["Our DFT code, HSE06 single point with band energies (8 atoms, 3×3×3 k-mesh, bands at 5 k-points): 66 s on 16 vCPUs (Intel Xeon)."]}}